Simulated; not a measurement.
{"property": "capture of carriers at a defect's level", "host": "Hf₀.₅Zr₀.₅O₂ in hafnia's polar orthorhombic form, with Hf and Zr in alternate (001) planes", "formula": "HfZrO4", "space_group": "Pc", "defect": "Al on a site of Hf next to La on a site of Hf", "symbol": "Al_Hf–La_Hf", "level": "(-1/-2)", "series": ["Capture at the levels of Al_Hf–La_Hf in Hf₀.₅Zr₀.₅O₂ in hafnia's polar orthorhombic form, with Hf and Zr in alternate (001) planes", "Capture at the (-1/-2) level of Al_Hf in Hf₀.₅Zr₀.₅O₂ in hafnia's polar orthorhombic form, with Hf and Zr in alternate (001) planes, alone and with a neighbouring defect", "Capture at the (-1/-2) level of La_Hf in Hf₀.₅Zr₀.₅O₂ in hafnia's polar orthorhombic form, with Hf and Zr in alternate (001) planes, alone and with a neighbouring defect"], "method": "Every value is calculated by DFT, and not measured, in our plane-wave PAW DFT code. Each is under its method's name: the screened hybrid HSE06; DD-r²SCAN, which is r²SCAN with a share of 1/ε∞ = 0.205 of unscreened exact exchange; the middle-range hybrid HISS; or plain r²SCAN, whose gap is too narrow. The cell has 144 sites, on r²SCAN's lattice, with one mean-value k-point and smooth cutoffs centred on 510 eV (HSE06 and HISS) and 540 eV (DD-r²SCAN and r²SCAN). Each charge's start came from a search of many sites, shapes and spins in r²SCAN and HSE06, on an earlier build. HSE06 relaxed those starts. To find two states that a downhill path joins, one charge's structure is then given the other charge and relaxed. Each method relaxed both states at those spins, and followed each along the line through the minima, with closed shells kept unpolarised. Lower electronic states were searched for at both minima's structures, and not at the other points. The points take a looser SCF tolerance than the default, which moved a test's energy by under 0.2 meV. Where the carrier leaves its orbital on the defect, the difference of the two curves is extended as a straight line. Levels have Kumagai and Oba's correction (Phys. Rev. B 89, 195205), and count from that method's own band edges. The ions beyond the cell are added, as a second vibration that a point charge displaces, to the relaxation energies, Huang–Rhys factors, light, barriers and cross-sections. Cross-sections follow Alkauskas, Yan and Van de Walle (Phys. Rev. B 90, 075202), on each method's anharmonic curves. All take HSE06's electron–phonon coupling with the bands within 26 meV of the edge, uncorrected for the cell's charge, and a point charge's Sommerfeld factor at HSE06's harmonic mean mass. That analysis is by our own code. There is no spin–orbit coupling, dispersion term, vibrational entropy or narrowing of the gap by vibrations.", "lab_check": {"result": "This kind missed most of the marks that were set before it was compared with measurements. Only its levels passed. The figures are HSE06's, mostly for Si, Ge and GaN, and no gate oxide or silicon nitride was checked.", "levels": "Passed in HSE06 and DD-r²SCAN, and missed in the other two. 55 of 57 were found, and missed by 0.13 eV on average (10% of the gap), and by up to 0.67. DD-r²SCAN's missed by 0.13, HISS's by 0.18 and r²SCAN's by 0.28. Differences within a host missed by 0.14 eV, which is 90% of their mean size, though those over 0.2 eV had the right sign in 93% of pairs. The only three in oxides (Ga₂O₃ and ZnO) were all about 0.4 eV too shallow (34 to 71% of their depth). HSE06's gaps of GaN and AlN are 8% too narrow, and the other hybrids' 5 to 16% too wide. Oxides' gaps may be further off.", "relaxation_energies": "Missed. 20 were too large by 0.17 eV on average (53% of the measured mean), as an offset and not a factor, and the other hybrids' were larger still. In GaN about 0.07 eV of that comes from how the measured ones are defined. Changes within a host were good to 28%, and those over 0.1 eV had the right sign in 96% of pairs. Ten phonon energies were 37% too low, largely as they leave out the ions beyond the cell.", "light": "Missed. All 16 energies were too low, by 0.45 eV on average (17%; DD-r²SCAN's missed by 12% and HISS's by 11%) and by up to 1.3 in ZnO, though changes over 0.2 eV within a host all had the right sign. Ten widths in GaN were within 11% on average, but their order was unreliable.", "cross_sections": "Missed badly. 30 of 44 got a value. The 16 that release under three times their relaxation energy were off by a median factor of 10, and by up to 10⁵. The other 14 were off by a median factor of about 6,000, and by up to 10¹⁰ or more, nearly all too low, as were all 7 at attractive centres.", "barriers": "Missed. The cross-sections' own had a value for only 11, which missed by 0.02 eV on average, or as much as their size. Of the 16 classical barriers on the curves, 8 were under 0.1 eV, and the rest were 0.12 to 2.3 eV. So a high barrier or a small cross-section here doesn't show that the real capture is slow."}, "known_error": "A random sample, of 69 levels of 25 defects, was repeated in HSE06 in a cell about twice as large, at one k-point. In gaps over 2 eV the levels moved by 0.3% of the gap on average, the relaxation energies by 1.5% of their mean and the barriers by 5% of theirs. In narrower gaps those were 1.3%, 7% and 27%, the last mostly in a few cases. Cross-sections typically moved under twofold, but at worst by over 10⁵ (in Ge). By the later, fuller set of those repeats, about one in nine distances between the minima, and one in seven Huang–Rhys factors, moved by 10% or more. Searching 26 crossings in all coordinates changed their barriers by about 20% of their mean, and lowered 5 by over 0.1 eV. In a small cell, VASP's HSE06 repeated 172 sums of the two relaxation energies to 0.3% of their mean in the wider gaps, and to 0.5% in the narrower. In one more it ended in another electronic state, and was 55% higher. A barrier that rests on an extended curve is rough. Searching 61 defects again, with three times the random moves, found a lower state at 7 of their 183 stable charges (4%).", "definitions": "Q is the mass-weighted distance along the straight line from the higher charge's minimum (x = 0) to the lower's (x = 1). A charge's relaxation energy is its energy at the other's structure above its own minimum. Its phonon energy is from the cell's curvature along Q about that minimum, and its Huang–Rhys factor counts the phonons in its relaxation. A barrier on the curves is the least classical energy at which the two states meet, with the carrier at its band's edge. Tunnelling or a crossing off the line can make a real activation energy far lower, and a repulsive centre's field adds to it. Marcus's is (released − λ)²/4λ, for the mean relaxation energy λ, where the two are within twofold. A capture is inverted if it releases more than the final charge's relaxation energy. Light's energies are vertical ones, between the level and that band's edge. They're given where they lie in the gap and both charges keep the carrier on the defect, and don't show that it glows. A width is at half height, for a Gaussian. It takes one vibration along the line for all those in the cell, and so is narrower than they would give wherever soft and stiff ones both take part. A cross-section is for direct capture by many phonons alone, into one final structure, and is the coefficient over √(3kT/m), with the density-of-states mass. It leaves out capture through excited or hydrogen-like states, other vibrations, Auger capture and light, so a real one can be far larger. The carrier is taken to be in its band, though many oxides trap holes by themselves. A host's atom between the sites, with an empty site beside it, has sometimes just swung aside by about 1 Å, with its bonds whole. A small v is a vacancy.", "notes_with_values_in_HSE06_unless_they_name_another_method": ["In this host HSE06 traps a hole with no defect, about 0.35 eV from its band's edge. So a defect binds one only by as much as its level is deeper than that.", "Some of these results are doubtful; see the notes after them."], "band_gap_eV": {"HSE06": 5.62, "DD-r²SCAN": 6.33, "HISS": 6.49, "r²SCAN": 4.47}, "level_above_valence_band_eV": {"HSE06": 1.28, "DD-r²SCAN": 1.64, "HISS": 1.73, "r²SCAN": 0.63}, "distance_between_the_minima_u½Å": {"HSE06": 2.62, "DD-r²SCAN": 2.67, "HISS": 2.72, "r²SCAN": 2.43}, "longest_move_of_an_atom_Å": {"HSE06": 0.22, "DD-r²SCAN": 0.23, "HISS": 0.23, "r²SCAN": 0.2}, "part_of_each_relaxation_energy_from_ions_beyond_the_cell_eV": 0.29, "states": [{"charge": -1, "net_spin_μB": 1, "structure_in_HSE06": "One Al lies 0.42 Å from a 7-fold site of Hf, with 5 O at 1.82 to 2.32 Å. One La lies on a 7-fold site of Hf, with 8 O at 2.31 to 2.92 Å. Those two atoms are 3.45 Å apart.", "relaxation_is_a_rough_one_from_an_extended_curve_in": "r²SCAN", "relaxation_energy_eV": {"HSE06": 1.19, "DD-r²SCAN": 1.27, "HISS": 1.44, "r²SCAN": 0.83}, "phonon_energy_meV": {"HSE06": 38, "DD-r²SCAN": 39, "HISS": 41, "r²SCAN": 34}, "Huang_Rhys_factor": {"HSE06": 27.0, "DD-r²SCAN": 29.0, "HISS": 32.0, "r²SCAN": 19.0}}, {"charge": -2, "net_spin_μB": 0, "structure_in_HSE06": "One Al lies 0.39 Å from a 7-fold site of Hf, with 5 O at 1.83 to 2.15 Å. One La lies on a 7-fold site of Hf, with 8 O at 2.31 to 2.96 Å. Those two atoms are 3.41 Å apart.", "relaxation_energy_eV": {"HSE06": 1.69, "DD-r²SCAN": 1.74, "HISS": 1.88, "r²SCAN": 1.41}, "phonon_energy_meV": {"HSE06": 40, "DD-r²SCAN": 40, "HISS": 41, "r²SCAN": 39}, "Huang_Rhys_factor": {"HSE06": 39.0, "DD-r²SCAN": 40.0, "HISS": 43.0, "r²SCAN": 33.0}}], "electron_capture": {"reaction": "Al_Hf–La_Hf(-1) + e⁻ → Al_Hf–La_Hf(-2)", "centre": "repulsive", "energy_released_eV": {"HSE06": 4.34, "DD-r²SCAN": 4.69, "HISS": 4.76, "r²SCAN": 3.84}, "Marcus's_barrier_eV": {"HSE06": 1.47, "DD-r²SCAN": 1.68, "HISS": 1.45, "r²SCAN": 1.65}, "emitted_light_eV": {"HSE06": 2.66, "DD-r²SCAN": 2.95, "HISS": 2.88, "r²SCAN": 2.43}, "its_width_at_0_K_eV": {"HSE06": 0.72, "DD-r²SCAN": 0.72, "HISS": 0.76, "r²SCAN": 0.67}, "absorbed_light_that_frees_the_carrier_eV": {"HSE06": 5.53, "DD-r²SCAN": 5.96, "HISS": 6.2}, "direct_multiphonon_cross_section_at_300_K_cm²": {"HSE06": "under 1e-24", "DD-r²SCAN": "under 1e-24", "HISS": "under 1e-24", "r²SCAN": "under 1e-24"}, "in_HSE06": {"coupling_eV_per_u½Å": 0.014, "coupling_taken_at": "Al_Hf–La_Hf(-2)", "Sommerfeld_factor_at_300_K": 0.015}}, "hole_capture": {"reaction": "Al_Hf–La_Hf(-2) + h⁺ → Al_Hf–La_Hf(-1)", "centre": "attractive", "energy_released_eV": {"HSE06": 1.28, "DD-r²SCAN": 1.64, "HISS": 1.73, "r²SCAN": 0.63}, "barrier_rests_on_an_extended_curve_in": "HSE06, DD-r²SCAN, HISS and r²SCAN", "barrier_on_the_curves_eV": {"HSE06": 0.0, "DD-r²SCAN": 0.05, "HISS": 0.02, "r²SCAN": 0.02}, "Marcus's_barrier_eV": {"HSE06": 0.0, "DD-r²SCAN": 0.0, "HISS": 0.0, "r²SCAN": 0.05}, "emitted_light_eV": {"HSE06": 0.09, "DD-r²SCAN": 0.37, "HISS": 0.29}, "absorbed_light_that_frees_the_carrier_eV": {"HSE06": 2.96, "DD-r²SCAN": 3.38, "HISS": 3.61, "r²SCAN": 2.04}, "doubts_on_the_cross_section": "A value over 1.7e-14 cm² passes what s-wave scattering allows at 300 K, so it only shows that the capture is very fast.", "direct_multiphonon_cross_section_at_300_K_cm²": {"HSE06": 1.5e-12, "DD-r²SCAN": 5.4e-13, "HISS": 9.1e-13, "r²SCAN": 8.4e-13}, "its_range_among_the_hybrids_in_decades": 0.4, "in_HSE06": {"coupling_eV_per_u½Å": 0.059, "coupling_taken_at": "Al_Hf–La_Hf(-1)", "Sommerfeld_factor_at_300_K": 18.0, "coefficient_at_300_K_cm³_per_s": 1.1e-05, "cross_section_cm²": {"150 K": 3.2e-12, "450 K": 9.5e-13}, "its_activation_energy_near_300_K_eV": -0.03}}, "agreement_between_methods": {"the_level_lies": {"in the gap's lower half": "HSE06, DD-r²SCAN, HISS and r²SCAN"}, "the_lower_barrier_on_the_curves_is": {"the hole's": "HSE06, DD-r²SCAN, HISS and r²SCAN"}, "the_electron's_capture_is": {"inverted": "HSE06, DD-r²SCAN, HISS and r²SCAN"}, "the_hole's_capture_is": {"inverted": "HSE06, DD-r²SCAN and HISS", "not inverted": "r²SCAN"}, "range_of_λ_among_the_hybrids_as_percent_of_its_mean": 14}, "atoms_in_HSE06": {"orbital_that_takes_the_carrier": "By Löwdin's projections at x = 0.5 and one k-point, which can make like atoms differ, it has 41% on O13 (mostly p), 35% on O4 (mostly p) and 5% on O14 (mostly p), and 3% on the half of the atoms that is furthest from the defect.", "bonds_and_near_distances_that_change_most_Å_from_-1_to_-2": ["O4–O13 2.08 → 2.48", "O6–Al1 2.325 → 2.153", "O4–La1 2.458 → 2.313", "Zr2–O13 2.143 → 2.011", "Zr1–O15 2.209 → 2.340", "Zr1–O4 2.137 → 2.032", "Hf1–O13 2.131 → 2.058"], "columns": "atom | place at x = 0, in Å from the defect's middle | move to x = 1, in Å | moments at x = 0 and 1, in μB | Bader charges likewise", "nearest_atoms": ["Al1 | -1.30 -1.13 0.15 | 0.11 -0.01 -0.01 | 0.00 0.00 | 2.58 2.58", "La1 | 1.30 1.13 -0.15 | 0.01 0.04 0.01 | 0.03 0.00 | 2.19 2.18", "O1 | -0.59 -0.27 1.59 | 0.00 0.01 0.03 | 0.00 0.00 | -1.50 -1.50", "O2 | -2.03 0.29 -0.77 | -0.03 -0.01 0.01 | 0.01 0.00 | -1.50 -1.49", "O4 | 0.24 -0.96 -0.89 | 0.04 0.21 -0.03 | 0.42 0.00 | -1.21 -1.47", "O5 | -0.04 2.45 1.19 | -0.01 0.02 0.02 | 0.00 0.00 | -1.37 -1.37", "O6 | 0.05 -2.75 1.14 | -0.04 0.07 -0.09 | 0.00 0.00 | -1.41 -1.44", "O7 | 3.29 0.23 -0.96 | 0.02 0.01 0.01 | 0.00 0.00 | -1.37 -1.37", "O8 | 2.04 0.26 1.90 | 0.00 0.02 0.03 | 0.00 0.00 | -1.35 -1.35", "O9 | -0.24 2.43 -1.49 | -0.01 0.02 0.00 | 0.00 0.00 | -1.38 -1.38", "O10 | 2.58 2.76 -1.48 | 0.01 0.02 0.00 | 0.00 0.00 | -1.38 -1.39", "O11 | 2.73 2.70 1.16 | 0.02 0.03 0.02 | 0.01 0.00 | -1.37 -1.38", "O12 | -2.82 -2.45 -1.52 | 0.00 -0.01 -0.01 | 0.00 0.00 | -1.37 -1.37", "O13 | 0.04 -2.94 -1.52 | 0.04 -0.18 -0.11 | 0.47 0.00 | -1.06 -1.35", "Zr1 | 1.11 -1.46 -2.78 | -0.08 0.00 0.11 | 0.00 0.00 | 2.72 2.72", "Hf1 | 1.47 -3.70 -0.14 | -0.04 -0.01 -0.05 | 0.00 0.00 | 2.78 2.77", "Zr2 | -1.57 -3.72 -2.70 | 0.05 0.00 0.02 | 0.02 0.00 | 2.74 2.73", "O14 | 0.59 -5.42 -0.85 | 0.04 -0.11 0.07 | 0.03 0.00 | -1.37 -1.38", "O15 | 2.71 -2.37 -4.00 | 0.01 -0.02 0.01 | 0.00 0.00 | -1.39 -1.39"]}, "curves_in_HSE06": {"columns": "x | Q in u½Å | the cell's energy in eV above its own minimum, of Al_Hf–La_Hf(-1) | of Al_Hf–La_Hf(-2). Brackets mark a point that the curve leaves out, as one charge's electrons are changing their state there or before it, and a dash one that wasn't obtained.", "points": ["-1.25 | -3.28 | 2.621 | (7.584)", "-0.96 | -2.51 | 1.432 | 5.927", "-0.66 | -1.74 | 0.630 | 4.171", "-0.36 | -0.93 | 0.167 | 2.678", "0.00 | 0.00 | 0.000 | 1.401", "0.25 | 0.66 | 0.072 | 0.769", "0.50 | 1.31 | 0.269 | 0.335", "0.75 | 1.97 | 0.562 | 0.082", "1.00 | 2.62 | 0.903 | 0.000", "1.33 | 3.47 | (1.245) | 0.134", "1.69 | 4.43 | – | 0.594", "2.06 | 5.41 | – | 1.395", "2.46 | 6.46 | – | 2.595"]}, "host_crystal": {"primitive_cell_Å": ["0.0000 5.0511 0.0000", "-0.0077 0.0000 5.0781", "5.2654 0.0000 -0.0080"], "supercell_matrix": [[-2, 1, -1], [1, -2, -1], [-1, -2, 1]], "nearest_image_Å": 12.5, "means_over_directions_in_r²SCAN": {"optical_permittivity": 4.88, "static_permittivity": 23.6, "mean_longitudinal_optical_phonon_meV": 83}, "masses_of_one_band_and_valley_in_HSE06": {"electron": {"density_of_states": 1.8, "harmonic_mean": 1.8}, "hole": {"density_of_states": 2.5, "harmonic_mean": 1.7}}}, "notes_on_the_results": {"notes_with_values_in_HSE06_unless_they_name_another_method": ["This Al_Hf–La_Hf(-1) lies 0.05 eV above the lowest that was found at that charge. The level between the two charges' lowest states is at 1.33 eV from the valence band's edge.", "Al_Hf–La_Hf(-1) is never the lowest charge (a negative U), by at least 0.27 eV: 0 and -2 are equal at 1.60 eV from the valence band's edge.", "When the lowest Al_Hf–La_Hf(-1) was given an electron, it relaxed to a state 0.07 eV above the lowest Al_Hf–La_Hf(-2)."]}, "run_times": ["HSE06 relaxation and search for lower electronic states in our DFT code, 4 runs (144 atoms): 32 to 48 s each on one H100.", "HSE06 in our DFT code: both charges' relaxations, the points of both curves, and the searches for lower electronic states (144 atoms): 196 s on one H100.", "HSE06 relaxation of the perfect supercell, and band edges in the primitive cell, in our DFT code (144 atoms): 24 s on one H200.", "HSE06 electron–phonon couplings with the band edges in our DFT code (144 atoms): 147 s on one H100.", "DD-r²SCAN in our DFT code: both charges' relaxations, the points of both curves, and the searches for lower electronic states (144 atoms): 271 s on one H100.", "DD-r²SCAN relaxation of the perfect supercell, and band edges in the primitive cell, in our DFT code (144 atoms): 24 s on one H200.", "HISS in our DFT code: both charges' relaxations, the points of both curves, and the searches for lower electronic states (144 atoms): 267 s on one H100.", "HISS relaxation of the perfect supercell, and band edges in the primitive cell, in our DFT code (144 atoms): 34 s on one H200.", "r²SCAN in our DFT code: both charges' relaxations, the points of both curves, and the searches for lower electronic states (144 atoms): 1,254 s on 32 vCPUs (Intel Xeon Platinum 8375C).", "r²SCAN relaxation of the perfect supercell, and band edges in the primitive cell, in our DFT code (144 atoms): 17 s on 32 vCPUs (AMD EPYC)."]}